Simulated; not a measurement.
{"formula": "CuScTe2", "space_group": "C2/m", "property": "Seebeck coefficient against doping and temperature", "of": {"carriers": "electrons"}, "method": {"name": "Boltzmann equation at a constant relaxation time, on r²SCAN's bands with spin–orbit coupling and without rVV10", "program": "The DFT code and BoltzTraP2 26.3.1", "known_error": "In our tests on six undoped semimetals at 300 K, it had the wrong sign in four, and missed the measured coefficients by 9 to 177 μV/K. In later tests with the DFT code on ScAs and WSi₂, whose bands overlap by over 1 eV, it had the right signs, and missed their small coefficients by up to 7 μV/K. In our tests on 18 doped crystals with gaps under 1 eV in r²SCAN, it missed 76 measured coefficients by 24 μV/K in the median, and nine in ten by under 100."}, "notes": ["BoltzTraP2 interpolated the bands from 466 k-points that symmetry leaves distinct, and misses further points near the edges by about 1 meV.", "The undoped values hang on the gap, and the coefficient above all on the assumption that electrons and holes have the same relaxation time.", "Each mass is that of one parabolic band with as many electrons and the same conductivity or Seebeck coefficient. Those are of the electrons alone, and count the undoped crystal's own among them.", "The values without an axis are for grains of all orientations side by side. In so low a symmetry the axes are the conductivity's principal ones, which are found anew at each doping and temperature.", "While one sign of carrier conducts, the coefficient depends on how the relaxation time changes with energy, and not on its length. The second set of values has scattering in proportion to the density of states, which in doped crystals missed measurements by more, nearly always falling short, and sometimes had the wrong sign.", "Doping only moves the Fermi level in the static crystal's bands, which is crude at 10²¹ per cm³. Phonon drag and polarons are left out, and whether the crystal can be so doped or so heated isn't calculated.", "The remaining notes are on the crystal's structure and ground state.", "The ground state's two gaps alone don't show whether spin–orbit coupling has inverted the bands.", "r²SCAN+rVV10 puts Cu's and Ag's filled d levels too high, so such a compound's gap is typically 0.6 to 1.1 eV too narrow, and can close.", "With spin–orbit coupling a gap in r²SCAN+rVV10 is usually too narrow, unless the bands are inverted, so it needn't be nearer the real one than the gap without."], "caution": "Some of these results are doubtful; see the notes after them.", "values": {"net_doping_per_cm3": [1e+18, 1e+19, 1e+20, 1e+21], "seebeck_coefficient_microvolt_per_K": {"300 K": [-32, -305, -170, -71], "600 K": [46, -19, -232, -122], "900 K": [48, 30, -133, -154]}, "seebeck_coefficient_with_scattering_by_density_of_states_microvolt_per_K": {"300 K": [207, -19, -110, -26], "600 K": [142, 142, -5, -58], "900 K": [124, 125, 107, -63]}, "seebeck_coefficient_by_axis_microvolt_per_K": {"best conducting": {"300 K": [-175, -327, -170, -70], "600 K": [-45, -118, -249, -119], "900 K": [-28, -50, -195, -153]}, "second": {"300 K": [143, -314, -181, -79], "600 K": [42, -27, -249, -134], "900 K": [39, 19, -153, -166]}, "third": {"300 K": [-27, -226, -147, -51], "600 K": [162, 136, -132, -89], "900 K": [159, 154, 61, -111]}}, "conductivity_over_relaxation_time_1e18_per_ohm_m_s": {"300 K": [0.19, 0.42, 3.6, 29], "600 K": [1.7, 1.6, 3.4, 28], "900 K": [4.6, 4.5, 4.9, 26]}, "conductivity_over_relaxation_time_by_axis_1e18_per_ohm_m_s": {"best conducting": {"300 K": [0.22, 0.68, 6.1, 48], "600 K": [1.9, 2.0, 5.6, 46], "900 K": [5.3, 5.3, 7.0, 42]}, "second": {"300 K": [0.18, 0.36, 3.2, 30], "600 K": [1.6, 1.5, 3.3, 30], "900 K": [4.5, 4.4, 4.9, 29]}, "third": {"300 K": [0.16, 0.23, 1.7, 8.2], "600 K": [1.6, 1.3, 1.5, 7.5], "900 K": [4.0, 3.8, 2.7, 6.7]}}, "undoped_seebeck_coefficient_microvolt_per_K": {"300 K": 59, "600 K": 53, "900 K": 50}, "undoped_seebeck_coefficient_with_scattering_by_density_of_states_microvolt_per_K": {"300 K": 203, "600 K": 141, "900 K": 124}, "undoped_seebeck_coefficient_by_axis_microvolt_per_K": {"best conducting": {"300 K": 67, "600 K": -36, "900 K": -25}, "second": {"300 K": 47, "600 K": 164, "900 K": 41}, "third": {"300 K": 65, "600 K": 50, "900 K": 159}}, "undoped_conductivity_over_relaxation_time_1e18_per_ohm_m_s": {"300 K": 0.2, "600 K": 1.7, "900 K": 4.6}, "undoped_conductivity_over_relaxation_time_by_axis_1e18_per_ohm_m_s": {"best conducting": {"300 K": 0.22, "600 K": 1.9, "900 K": 5.3}, "second": {"300 K": 0.21, "600 K": 1.6, "900 K": 4.6}, "third": {"300 K": 0.17, "600 K": 1.6, "900 K": 4.0}}, "undoped_carriers_of_each_sign_per_cm3": {"300 K": 1.6e+18, "600 K": 1.6e+19, "900 K": 4.8e+19}, "fermi_level_above_the_conduction_band_bottom_eV": {"300 K": [-0.08, -0.04, 0.03, 0.18], "600 K": [-0.12, -0.1, -0.02, 0.16], "900 K": [-0.15, -0.14, -0.08, 0.13]}, "conductivity_mass_in_electron_masses": {"300 K": [0.72, 0.72, 0.77, 0.99], "600 K": [0.86, 0.87, 0.89, 1.0], "900 K": [0.98, 0.98, 0.99, 1.1]}, "seebeck_mass_in_electron_masses": {"300 K": [1.5, 1.5, 1.6, 2.4], "600 K": [1.8, 1.8, 1.9, 2.3], "900 K": [2.0, 2.0, 2.1, 2.2]}, "highest_power_factor_over_relaxation_time_1e10_W_per_m_K2_s": {"300 K": 14, "600 K": 41, "900 K": 62}, "doping_at_that_power_factor_per_cm3": {"300 K": 1e+21, "600 K": 1e+21, "900 K": 1e+21}, "seebeck_coefficient_at_that_power_factor_microvolt_per_K": {"300 K": -71, "600 K": -122, "900 K": -154}, "with_a_coefficient_of_at_least_100_microvolt_per_K": {"highest_power_factor_over_relaxation_time_1e10_W_per_m_K2_s": {"300 K": 11}, "doping_at_that_power_factor_per_cm3": {"300 K": 3e+20}, "seebeck_coefficient_at_that_power_factor_microvolt_per_K": {"300 K": -102}}, "gap_of_these_bands_eV": 0.11}, "structure": {"cell": {"a": 15.099, "b": 4.141, "c": 7.174, "beta": 116.93}, "sites": [["Cu", "4i", 0.0642, 0, 0.4122], ["Sc", "4i", 0.2606, 0, 0.2764], ["Te", "4i", 0.1276, 0, 0.8107], ["Te", "4i", 0.3795, 0, 0.7236]], "relaxed_in": "r²SCAN+rVV10", "starting_structure": "a calculated one, made by putting other elements into a structure from the Materials Project or the Crystallography Open Database and relaxing it with the learned potential PET-OMat"}, "ground_state": {"method": "r²SCAN+rVV10", "program": "dft", "energy_above_hull_meV_per_atom": 14, "magnetic_order": "none"}, "notes_on_the_results": {"notes": ["The undoped crystal's own electrons and holes change the coefficient by 10 μV/K or more up to 10¹⁹ per cm³ at 300 K, up to 10²⁰ at 600 K and up to 10²⁰ at 900 K, and the second set's often at heavier doping and lower temperature too. Those values, of which some even have their sign reversed, hang on the gap, and on giving electrons and holes the same relaxation time. r²SCAN usually makes a gap too narrow. HSE06 gives these bands a gap of 0.48 eV.", "The bands have a gap of 0.11 eV, against a gap of 0.31 eV without spin–orbit coupling. A narrow gap or an overlap can change much with the method, and these results with it.", "Within 0.3 eV of their bottom, the conduction bands have minima at the zone-boundary point k = (0.5, 0.5, −0.5) (2 valleys), at Γ (one valley, 0.14 eV higher) and at the zone-boundary point k = (0.5, 0.5, −0.5) (one valley, 0.16 eV higher). Here k is in the reciprocal axes of the conventional cell. Valleys with a barrier of under 15 meV between them count as one.", "The highest power factor is sought among the dopings of 10¹⁷ to 10²¹ per cm³ that give the coefficient the carriers' own sign, and leave the Fermi level within 0.5 eV of the gap. At 300, 600 and 900 K it is still rising at one of those limits. At 300 K its coefficient is under 100 μV/K in size, so the carriers' own conduction of heat would leave a poor thermoelectric.", "The remaining notes are on the crystal's structure and ground state.", "Another structure of this formula, one built by analogy with a form of AgScS₂, in space group R3m, lies 6 meV per atom below the crystal."]}, "run_times": {"this_property": ["r²SCAN single point, 2 runs (8 atoms): 10 s (48 k-points) and 15 s (192 k-points) on 4 vCPUs (AMD EPYC).", "r²SCAN single point with band energies (8 atoms, 135 k-points, bands at 204 k-points): 15 s on 16 vCPUs (AMD EPYC).", "r²SCAN single point with band energies (8 atoms, 135 k-points, bands at 27 k-points): 14 s on 4 vCPUs (AMD EPYC).", "r²SCAN+SOC single point with band energies, 4 runs (8 atoms, 96 k-points): from 17 s (bands at 5 k-points) to 63 s (bands at 192 k-points) on 16 vCPUs (Intel Xeon), summing to 3.1 min.", "BoltzTraP2, band interpolation and Boltzmann transport (8 atoms, 8 bands, 466 irreducible k-points): 26 s on 4 vCPUs (AMD EPYC).", "BoltzTraP2, band interpolation and search for valleys (8 atoms, 8 bands, 466 irreducible k-points): 21 s on 4 vCPUs (AMD EPYC).", "Together these used 60 vCPU-minutes."]}}